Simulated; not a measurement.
{"molecule": "SiMe(CF3)", "what": "The cross section and rate for the ionisation of methyl(trifluoromethyl)silicon by electrons, with its polarisability, in the gas", "formula": "C2H3F3Si", "ligands": {"Me": "methyl", "CF3": "trifluoromethyl"}, "about": "Each species is calculated as one molecule in vacuum, in its lowest form found. Molecules are chosen to fill series, and some have never been made.", "series": ["The ions of MMe(CF3), in the gas", "The ions of Si(CF3)X, in the gas", "The ions of SiMeX, in the gas", "The ions of SiMeₙ(CF3), in the gas", "The ions of SiMe₂₋ₙ(CF3)ₙ, in the gas"], "method": {"structure": "The lowest form found of the neutral, a singlet, from starts that the learned potential OrbMol-v2 proposed. It was relaxed in ωB97X-D3(BJ), in PySCF.", "cross_section": "The binary-encounter-Bethe (BEB) model of Kim and Rudd (Phys. Rev. A 50, 3954), a formula with no fitted constant, on the binding and kinetic energies of Hartree–Fock orbitals from PySCF 2.15.1. Those are in def2-TZVP. The level with the largest share (96%) of the orbital that ωB97X-D3(BJ)'s ion lacks is moved to ωB97M-V's vertical ionisation energy, as is any that lies above that, and the others keep Hartree–Fock's energies, which are often too deep. The rates depend strongly on those levels, so they're rougher than the peak. It's the total over all the ions that a collision gives, but leaves out excitation followed by autoionisation. Orbitals of like energies are listed together. Atoms beyond Ne have that basis uncontracted, and SBKJC core potentials, after Huo and Kim (Chem. Phys. Lett. 319, 576). Ionisation from those cores is left out.", "on_G₀W₀'s_levels": "The same sum, on ωB97X-D3(BJ)'s orbitals in that basis, with their binding energies from PySCF's G₀W₀ (density-fitted, by analytic continuation), and with no level moved. Each estimates a band of the photoelectron spectrum, without spin–orbit coupling, though beyond about 20 eV a real band often breaks up into satellites. Levels that DFT puts deeper than 40 eV only keep DFT's energies, and are marked so. A level's make-up is Löwdin's, in the free atoms' orbitals.", "dipole_and_polarisability": "ωB97M-V without its VV10 term, in PySCF, with all electrons in x2c-TZVPPall and diffuse functions. The polarisability is the electronic part alone, from the dipole in small static fields."}, "checks_against_measurements": ["On 13 measured peak cross sections of main-group molecules (etchants, CO2 and halides of Si, Ga, Ge and Sn), BEB on Hartree–Fock's levels is off by a mean of 1.54 Å² (20.6%), and it misses the limits that were set beforehand (20% in values, 50% in their differences, and 85% of those with the right sign). Its mean signed error is -9.8%, and its largest is 3.71 Å². Its differences between related molecules are 38% off, and 10 of the 11 that are clearly not zero have the right sign. On those 13, BEB on G₀W₀'s levels is off by 22.7%, and misses the limits too. On 7 more (alcohols, oxides of nitrogen and C2H2), which are too few to judge, the two are off by 12.5% and 20.6%, or 16.1% and 19.5% with a rough value for SiMe4.", "The rates, and the cross sections away from the peak, aren't checked.", "On 240 measured photoelectron bands up to 20 eV, of 50 small closed-shell molecules with no metal (matched in order), G₀W₀ is off by a mean of 0.24 eV (1.6%) and at most 1.0 eV, which passes the limit of 3% that was set beforehand. On 58 measured first bands of closed shells, many with heavy atoms, G₀W₀ is off by a mean of 0.15 eV (1.3%) and at most 0.5 eV, which passes the limit of 3% that was set beforehand. Radicals' aren't checked.", "On 16 measured polarisabilities (of hydrides, halides, three metallocenes and OsO4), ωB97M-V is off by a mean of 0.31 Å³ (3.6%), which passes the limit of 6% that was set beforehand, as do its trends. It had no case like this one, so this counts as unchecked."], "vertical_ionisation_energy_eV": {"ωB97M-V": 9.37, "PBE0-D3(BJ)": 9.2, "r²SCAN-D4": 9.06, "B2GP-PLYP-D3(BJ)": 9.33, "CCSD(T)": 9.51}, "Hartree–Fock_orbitals_[binding_eV,kinetic_eV,electrons]": [[9.6, 20.0, 2, "moved to the ionisation energy"], [12.8, 44.6, 2], [15.7, 27.2, 4], [17.0, 39.3, 2], [17.3, 93.9, 2], [17.7, 89.8, 4], [19.0, 84.3, 4], [21.8, 74.7, 4], [22.0, 58.6, 2], [25.8, 67.4, 2], [26.7, 39.9, 2], [44.0, 105.5, 4], [46.5, 91.9, 2], [305.5, 435.8, 2], [312.1, 436.5, 2], [716.3, 1013.4, 6]], "BEB_cross_section_Å²": {"10 eV": 0.125, "12 eV": 0.535, "15 eV": 1.2, "20 eV": 2.74, "30 eV": 5.81, "50 eV": 8.79, "70 eV": 9.76, "100 eV": 9.91, "200 eV": 8.42, "500 eV": 5.26, "1000 eV": 3.28}, "its_peak": {"eV": 89, "Å²": 9.95}, "BEB_rate_coefficient_for_Maxwellian_electrons_m³_per_s": {"kT = 2 eV": {"value": 2.5e-16, "with_the_methods'_highest_and_lowest_ionisation_energies": [2.3e-16, 3e-16]}, "kT = 3 eV": {"value": 1.8e-15, "with_the_methods'_highest_and_lowest_ionisation_energies": [1.7e-15, 2e-15]}, "kT = 5 eV": {"value": 1.1e-14, "with_the_methods'_highest_and_lowest_ionisation_energies": [1.1e-14, 1.2e-14]}, "kT = 10 eV": {"value": 5.9e-14, "with_the_methods'_highest_and_lowest_ionisation_energies": [5.8e-14, 6.1e-14]}}, "on_G₀W₀'s_levels": {"G₀W₀_levels_[binding_eV,kinetic_eV,electrons,make-up]": [[9.6, 24.0, 2, "47% Si 3p, 26% Si 3s"], [11.8, 49.7, 2, "40% C 2p, 26% F 2p"], [14.8, 47.6, 2, "41% C 2p, 32% F 2p"], [14.8, 88.8, 2, "89% F 2p"], [14.9, 56.5, 2, "44% F 2p, 32% C 2p"], [15.5, 71.9, 4, "70% F 2p"], [15.6, 39.6, 2, "32% F 2p, 32% Si 3s"], [16.5, 83.0, 4, "96% F 2p"], [19.6, 53.7, 2, "49% F 2p, 31% C 2p"], [19.6, 74.8, 4, "73% F 2p"], [23.0, 75.7, 2, "48% F 2p, 25% C 2s"], [23.4, 35.1, 2, "46% C 2s, 29% H 1s"], [37.7, 105.9, 4, "83% F 2s"], [40.1, 90.2, 2, "69% F 2s"], [279.5, 435.5, 2, "99% C 1s", "DFT's"], [285.5, 435.9, 2, "100% C 1s", "DFT's"], [674.5, 1012.8, 6, "100% F 1s", "DFT's"]], "BEB_cross_section_Å²": {"10 eV": 0.0768, "12 eV": 0.445, "15 eV": 1.14, "20 eV": 3.11, "30 eV": 6.61, "50 eV": 9.9, "70 eV": 11.0, "100 eV": 11.1, "200 eV": 9.45, "500 eV": 5.89, "1000 eV": 3.66}, "its_peak": {"eV": 89, "Å²": 11.2}, "BEB_rate_coefficient_for_Maxwellian_electrons_m³_per_s": {"kT = 2 eV": 2.3e-16, "kT = 3 eV": 1.8e-15, "kT = 5 eV": 1.2e-14, "kT = 10 eV": 6.6e-14}, "agreement": "Its first level, at 9.55 eV, is 2% above ωB97M-V's vertical ionisation energy. Its peak is 12% above that on Hartree–Fock's levels, and its rate at kT = 3 eV is within 1% of theirs."}, "in_ωB97M-V": {"dipole_moment_D": 2.6, "mean_polarisability_Å³": 8.86}, "atoms_in_ωB97X-D3(BJ)_Å": "Si 0.000 0.000 0.000; C -0.896 -0.860 1.410; H -1.791 -0.307 1.717; H -0.229 -0.870 2.282; H -1.169 -1.888 1.167; F -1.252 2.286 0.748; C 0.006 1.768 0.884; F 0.847 2.661 0.317; F 0.286 1.774 2.209", "run_times": ["ωB97X-D3(BJ) relaxations of a neutral species, with its vibrations, and its single points in four functionals and with spin–orbit coupling, and its ions at that structure, its Hartree–Fock orbitals and its dipole in small fields, in PySCF (9 atoms): 656 s on 4 vCPUs (AMD EPYC).", "ωB97X-D3(BJ) single points of a neutral and its cation, with the neutral's Hartree–Fock orbitals and G0W0 levels, in PySCF (9 atoms): 33 s on 4 vCPUs (AMD EPYC)."]}